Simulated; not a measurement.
{"formula": "RhPd2In4", "space_group": "I4/mmm", "property": "orbital make-up of the electronic states", "method": {"name": "r²SCAN, with Löwdin's projections of the states", "program": "our DFT code", "known_error": "In our tests on 61 crystals, our DFT code and VASP agreed within 0.05 eV on a centre and 1 point on a share nine times in ten, but another choice of orbitals often changes a share by 10 to 60% of itself, and typically moves a centre by 0.1 eV, or by 0.3 for an early metal's d and 0.7 for a metal's p."}, "notes": ["Our DFT code projects the states on free atoms' orbitals, made orthogonal by Löwdin's method, and our own script averages over energy, so counts and shares are approximate.", "A shell's centre is the mean energy of the middle 80% of its filled states, over all its element's atoms, and its marks are the means around their 10% and 90% points. Its count includes its share of the bonds, so a formally empty shell has one too.", "Energies are from the Fermi level, and states are counted down to −12 eV, or −17 for In 5s and In 5p. A shell may have gaps between its marks, so its centre is a mean and needn't be a level. Weight in a distant band can pull a mark far out, and the centre too.", "Densities of states are of both spins, and are converged to about 5%, except beside narrow peaks and in dips. Those at the Fermi level are averaged over about 0.1 eV, so beside a steep edge they take in its tail.", "The rest of the states lies in shells that aren't named, such as most elements' outer s, or in no orbital, as between the atoms. Most metals' empty p shells aren't projected on, so their neighbours' counts and shares take in part of that weight.", "These states are calculated without spin–orbit coupling, which would split In 5p."], "structure": {"cell": {"a": 6.383, "c": 6.554}, "sites": [["Rh", "2a", 0, 0, 0], ["Pd", "4c", 0, 0.5, 0], ["In", "8f", 0.25, 0.25, 0.25]], "relaxed_in": "r²SCAN", "starting_structure": "a calculated one from the Alexandria database"}, "values": {"filled_shells": {"Rh 4d": {"electrons_per_atom": 8.5, "centre_eV": -2.45, "lower_mark_eV": -4.4, "upper_mark_eV": -0.8}, "Pd 4d": {"electrons_per_atom": 9.4, "centre_eV": -3.57, "lower_mark_eV": -5.1, "upper_mark_eV": -2.1}, "In 5s": {"electrons_per_atom": 1.0, "centre_eV": -6.57, "lower_mark_eV": -8.9, "upper_mark_eV": -2.7}, "In 5p": {"electrons_per_atom": 2.0, "centre_eV": -3.76, "lower_mark_eV": -7.6, "upper_mark_eV": -0.6}}, "states_at_the_fermi_level_per_eV_per_atom": 0.51, "mean_states_per_eV_per_atom_in_ranges_from_the_fermi_level": {"−1.5 to 0 eV": 0.41, "−0.3 to 0 eV": 0.51, "0 to 0.3 eV": 0.42, "0 to 1.5 eV": 0.33}, "shares_at_the_fermi_level_percent": {"In 5p": 44, "Rh 4d": 28, "Pd 4d": 15, "In 5s": 8, "the rest": 6}, "states_at_the_fermi_level_per_eV_per_atom_of_its_element": {"Rh 4d": 0.99, "Pd 4d": 0.26, "In 5s": 0.076, "In 5p": 0.39}}, "ground_state": {"method": "r²SCAN", "program": "our DFT code", "energy_above_hull_meV_per_atom": 69, "magnetic_order": "none"}, "notes_on_the_results": {"notes": ["Within 1.5 eV of the Fermi level the density of states, per eV and atom and averaged over about 0.1 eV, is highest (0.59) at −0.55 eV. It stays above half of that from −0.72 to +0.93 eV. Within 1.5 eV of the Fermi level it is lowest (0.17) at −0.85 eV."]}, "run_times": {"this_property": ["Our DFT code, r²SCAN single point with density of states (7 atoms, 8×8×8 k-mesh, 15×15×15 k-mesh for the density of states): 18 s on 16 vCPUs (AMD EPYC)."]}}